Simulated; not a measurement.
{"material": "amorphous Ta₅₀Cu₅₀", "nominal_atomic_percent": {"Cu": 50, "Ta": 50}, "how_its_cells_were_made": "The learned potential PET-MAD-S 1.6 cooled 6 melts of about 100 atoms (starting temperature 2200 to 2400 K) at 17 to 19 K/ps, with its pressure corrected to DFT's, to 45% of their starting temperature, and then to 300 K in a few ps. VASP, in r²SCAN at one k-point, without spin, then relaxed each glass's atoms and volume at 0 K. So fast a quench leaves more disorder than a real glass has, and the composition may really crystallise or unmix.", "cell": "Number 1 of 6. One cell's values scatter about the glass's.", "atoms_in_the_cell": {"Cu": 50, "Ta": 50}, "structure": {"method": "A learned potential's quench, relaxed in r²SCAN by VASP.", "cubic_cell_side_angstrom": 11.486, "positions_angstrom": {"Cu": [[10.49, 4.7, 11.05], [2.69, 0.36, 10.99], [1.07, 7.77, 9.16], [5.64, 11.02, 5.03], [5.26, 8.37, 6.32], [9.82, 4.79, 3.39], [8.06, 7.94, 6.04], [6.02, 1.88, 4.09], [6.68, 2.02, 1.71], [8.37, 4.2, 9.02], [4.69, 10.3, 11.15], [2.42, 5.74, 4.22], [3.42, 7.75, 9.9], [5.25, 6.75, 8.42], [6.75, 10.64, 9.63], [9.18, 9.97, 0.68], [6.41, 10.77, 7.21], [8.69, 9.24, 3.02], [5.42, 1.39, 6.49], [2.54, 9.92, 9.38], [9.78, 3.44, 7.19], [4.84, 9.48, 8.67], [3.07, 8.2, 7.56], [4.85, 0.08, 2.01], [7.68, 6.18, 7.91], [6.58, 6.01, 5.67], [4.34, 5.68, 10.69], [8.04, 10.23, 5.1], [3.84, 3.71, 4.53], [4.74, 1.42, 0.14], [8.74, 6.4, 10.21], [0.06, 6.14, 4.23], [8.36, 2.85, 3.18], [6.54, 8.67, 4.33], [5.39, 3.82, 0.54], [4.42, 2.65, 2.41], [10.28, 7.26, 2.45], [0.66, 2.8, 10.89], [8.12, 4.0, 5.29], [9.89, 2.61, 9.87], [6.95, 11.23, 3.07], [8.39, 7.61, 0.89], [1.47, 8.88, 11.48], [6.66, 5.29, 10.28], [5.86, 3.61, 5.9], [8.78, 1.85, 0.52], [8.61, 8.94, 10.08], [3.01, 7.95, 5.22], [6.97, 11.38, 0.49], [7.06, 8.53, 8.14]], "Ta": [[10.82, 7.42, 11.29], [11.42, 0.38, 0.36], [8.12, 1.24, 5.62], [4.15, 9.54, 3.62], [0.43, 5.4, 1.77], [6.22, 4.43, 3.3], [7.96, 6.63, 3.45], [2.24, 2.25, 1.24], [1.8, 7.74, 2.72], [9.99, 7.86, 8.11], [8.33, 4.53, 1.04], [1.78, 0.79, 8.72], [4.03, 5.69, 6.22], [3.31, 2.76, 7.1], [1.53, 10.04, 4.55], [9.7, 5.88, 6.04], [3.88, 7.85, 0.92], [6.28, 9.02, 1.78], [3.36, 3.15, 10.09], [4.71, 0.83, 8.97], [10.74, 2.9, 1.67], [3.32, 5.08, 1.72], [1.27, 1.22, 5.92], [2.73, 5.44, 8.46], [3.45, 10.89, 6.67], [10.47, 11.17, 5.1], [1.03, 4.4, 6.13], [7.66, 1.64, 8.13], [6.15, 6.2, 1.18], [8.99, 0.18, 10.15], [1.46, 3.42, 3.56], [9.0, 10.27, 7.54], [1.61, 5.57, 10.84], [11.2, 9.73, 2.32], [4.81, 6.85, 3.53], [0.79, 3.25, 8.48], [5.44, 4.03, 8.4], [6.8, 2.43, 10.42], [0.62, 0.82, 3.1], [11.0, 5.56, 8.67], [10.56, 0.94, 7.8], [10.45, 8.42, 5.02], [9.34, 0.5, 2.64], [10.47, 2.53, 4.72], [0.63, 9.92, 7.21], [11.16, 10.0, 9.76], [6.16, 8.09, 10.59], [3.38, 0.86, 4.06], [2.39, 10.57, 1.72], [0.93, 7.1, 6.57]]}}, "density": {"method": "The volume that VASP's r²SCAN gave after the learned potential's quench.", "known_error": "Against 31 measured amorphous metals it was 3% high on average, and its root-mean-square error in a change was 9%.", "g_per_cm3": 13.4}, "resistivity": {"method": "Calculated by the Kubo–Greenwood formula, in r²SCAN without spin, by our plane-wave PAW DFT code, at 500 eV on a shifted 3×3×3 mesh. The formula's delta function is broadened to a half-width of 0.1 eV at 1/e of its height. The conductivity is averaged over the axes. The structure is VASP's relaxed one, with no thermal motion, so the temperature enters only by the Fermi function. Spin–orbit coupling, localisation beyond the cell, and a real sample's impurities, voids and surfaces are left out.", "known_error": "It narrowly missed our bar on 93 measured amorphous metals with under 40% of Mn, Fe and Co. It was about 10% low on average, and the root-mean-square error of the logarithm was 26% (32% among films), against 53% for one constant. By a split made afterwards, the 71 that are based on transition metals give 21% against 28%, with 83% of clearly different pairs in the right order, where our bar is 85%. All ten that measure over 300 µΩ cm came out at 0.4 to 0.7 of that. Only one of the 93 held nitrogen, and none was a boride or phosphide of an early transition metal.", "at_300_k_microohm_cm": 150.0, "at_other_broadenings_microohm_cm": {"0.05 eV": 157.0, "0.2 eV": 148.0, "0.4 eV": 147.0}, "notes_on_the_results": {"cautions": ["Among the checked alloys that were calculated at 100 to 200 µΩ cm, one constant did as well as this method (22%), so a small difference from another such alloy may not be real."]}}, "density_of_states": {"method": "Our sums over the same levels, in r²SCAN without spin, by our plane-wave PAW DFT code, each broadened by exp(−x²/s²) with s = 0.15 eV, and counting both spins.", "known_error": "It wasn't checked against measurements. A measured Sommerfeld coefficient is larger than the bare one, by the electrons' coupling to vibrations and spins.", "at_the_fermi_level_per_ev_and_atom": 0.64}, "run_times": ["r²SCAN ground state and Kubo–Greenwood sums in our DFT code (100 atoms): 345 s on 16 vCPUs (AMD EPYC)."]}